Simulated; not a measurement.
{"formula": "ZrNb2C2", "space_group": "Immm", "property": "surface energy and work function", "of": {"face": "(0 0 1)", "termination": "half a plane of Zr, with C at 1.67 Å beneath it as cut"}, "method": {"name": "r²SCAN on a slab", "program": "dft", "known_error": "In our r²SCAN tests, work functions were 0.2 eV too low on average and up to 0.7 (37 faces of 16 crystals), and five elements' mean surface energies within 21% of measurement; compounds' are untested."}, "notes": ["The surface stress is rough: in our test on one face of a metal, it went from 0.8 to 1.9 N/m with the mesh and the thickness.", "The cut leaves half of one plane on each side, and a face that ends in a whole plane can have very different values.", "The cut breaks 35.2 Zr–Nb (3.13 to 3.30 Å), 14.1 Zr–C (2.33 Å) and 7.0 Zr–Zr (3.25 Å) bonds per nm², for the two new faces together.", "The slab is bare and stoichiometric. A learned potential (PET-OMat) chose its cut and starting positions, from which r²SCAN relaxed it. A reconstruction may have been missed, and no other thickness was tried."], "values": {"surface_energy_J_per_m2": 2.72, "work_function_eV": 2.56, "tensile_surface_stress_averaged_over_directions_N_per_m": 0.8, "outer_atoms_move_out_from_slab_middle_A": {"Zr": -0.19}}, "structure": {"cell": {"a": 3.249, "b": 4.37, "c": 9.975}, "sites": [["Zr", "2a", 0, 0, 0], ["Nb", "4i", 0, 0, 0.3136], ["C", "4j", 0.5, 0, 0.1678]], "relaxed_in": "r²SCAN", "starting_structure": "a calculated one from the Alexandria database", "slab": {"atoms": 30, "thickness_A": 15.0, "surface_cell": {"a": 4.37, "b": 6.5, "gamma": 90.0}}}, "ground_state": {"method": "r²SCAN", "program": "dft", "energy_above_hull_meV_per_atom": 19, "magnetic_order": "none"}, "notes_on_the_results": {"notes": ["Another cut of this face gives 2.74 J/m², as the mean of its two sides."]}, "run_times": {"this_property": ["The learned potential PET-OMat, first guess at the structure, which DFT may not use (5 atoms): 13 s on 4 vCPUs (Intel Xeon).", "The learned potential PET-OMat, screening and relaxations of candidate slabs, 3 runs (at most 112 atoms): from 25 s (1 face) to 2.1 min (14 faces) on 16 vCPUs (AMD EPYC), summing to 3.1 min.", "r²SCAN relaxation in a fixed cell, 2 runs (cell with vacuum): 96 s (30 atoms, 45 k-points, 5 steps) and 1.9 min (20 atoms, 84 k-points, 6 steps) on 4 vCPUs.", "r²SCAN relaxation in a fixed cell, 2 runs (cell with vacuum): 19 s (15 atoms, 108 k-points, 5 steps) and 24 s (30 atoms, 54 k-points, 4 steps) on 16 vCPUs (AMD EPYC).", "r²SCAN single point, 6 runs: from 33 s (5 atoms, 2,873 k-points) to 2.8 min (20 atoms, 170 k-points, cell with vacuum) on 4 vCPUs, summing to 10 min.", "r²SCAN single point, 2 runs (cell with vacuum): 20 s (15 atoms, 221 k-points) and 37 s (30 atoms, 117 k-points) on 16 vCPUs (AMD EPYC).", "Together these used 2.2 vCPU-hours.", "These runs were for 4 cuts of its faces together."]}}